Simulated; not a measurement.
{"formula": "Ti5MoAl2", "space_group": "I4/mmm", "property": "orbital make-up of the electronic states", "method": {"name": "r²SCAN, with Löwdin's projections of the states", "program": "our DFT code", "known_error": "In our tests on 61 crystals, our DFT code and VASP agreed within 0.05 eV on a centre and 1 point on a share nine times in ten, but another choice of orbitals often changes a share by 10 to 60% of itself, and typically moves a centre by 0.1 eV, or by 0.3 for an early metal's d and 0.7 for a metal's p."}, "notes": ["Our DFT code projects the states on free atoms' orbitals, made orthogonal by Löwdin's method, and our own script averages over energy, so counts and shares are approximate.", "A shell's centre is the mean energy of the middle 80% of its filled states, over all its element's atoms, and its marks are the means around their 10% and 90% points. Its count includes its share of the bonds, so a formally empty shell has one too.", "Energies are from the Fermi level, and states are counted down to −17 eV. A shell may have gaps between its marks, so its centre is a mean and needn't be a level. Weight in a distant band can pull a mark far out, and the centre too.", "Densities of states are of both spins, and are converged to about 5%, except beside narrow peaks and in dips. Those at the Fermi level are averaged over about 0.1 eV, so beside a steep edge they take in its tail.", "The rest of the states lies in shells that aren't named, such as most elements' outer s, or in no orbital, as between the atoms. Most metals' empty p shells aren't projected on, so their neighbours' counts and shares take in part of that weight.", "The remaining notes are on the crystal's structure and ground state.", "r²SCAN can give a metal moments that are too large, or that the real one lacks, and can choose the wrong order."], "values": {"filled_shells": {"Ti 3d": {"electrons_per_atom": 2.9, "centre_eV": -1.35, "lower_mark_eV": -3.1, "upper_mark_eV": -0.3}, "Mo 4d": {"electrons_per_atom": 5.5, "centre_eV": -1.67, "lower_mark_eV": -3.0, "upper_mark_eV": -0.7}, "Al 3p": {"electrons_per_atom": 2.5, "centre_eV": -2.5, "lower_mark_eV": -5.4, "upper_mark_eV": -0.6}}, "states_at_the_fermi_level_per_eV_per_atom": 0.47, "mean_states_per_eV_per_atom_in_ranges_from_the_fermi_level": {"−1.5 to 0 eV": 1.16, "−0.3 to 0 eV": 0.7, "0 to 0.3 eV": 0.65, "0 to 1.5 eV": 0.96}, "shares_at_the_fermi_level_percent": {"Ti 3d": 71, "Al 3p": 12, "Mo 4d": 5, "the rest": 11}, "states_at_the_fermi_level_per_eV_per_atom_of_its_element": {"Ti 3d": 0.54, "Mo 4d": 0.2, "Al 3p": 0.23}}, "structure": {"cell": {"a": 4.624, "c": 12.293}, "sites": [["Ti", "2a", 0, 0, 0], ["Ti", "8g", 0, 0.5, 0.1202], ["Mo", "2b", 0, 0, 0.5], ["Al", "4e", 0, 0, 0.2515]], "relaxed_in": "r²SCAN", "starting_structure": "a calculated one from the Alexandria database"}, "ground_state": {"method": "r²SCAN", "program": "our DFT code", "energy_above_hull_meV_per_atom": 44, "magnetic_order": "antiferromagnetic"}, "notes_on_the_results": {"notes": ["Within 1.5 eV of the Fermi level the density of states, per eV and atom and averaged over about 0.1 eV, is highest (1.83) at −1.20 eV. It stays above half of that from −1.38 to −0.23 eV. Within 1.5 eV of the Fermi level it is lowest (0.47) at the Fermi level."]}, "run_times": {"this_property": ["Our DFT code, r²SCAN single point with density of states (16 atoms, 6×6×6 k-mesh, 1,440-point k-mesh for the density of states, spin-polarised): 2.1 min on 16 vCPUs (Intel Xeon)."]}}